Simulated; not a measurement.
{"formula": "TiPdAg", "space_group": "I4mm", "property": "optical response and colour of a metal", "method": {"name": "r²SCAN", "program": "dft", "known_error": "In our tests on 21 metals, its reflectance near 633 nm missed the measured one by 4 percentage points in the median, but by 19 to 28 in copper, TiN and AuAl₂, and in an earlier test by 38 in VN."}, "notes": ["The spectrum is that of independent particles, without local fields or spin–orbit coupling. The free electrons' damping isn't calculated, but taken as 0.1 eV. The transitions between bands are smeared by 0.1 eV, and their lifetimes, which would smooth peaks and dips, are left out.", "A reflectance is a flat surface's at normal incidence, and the colour is that of its mirror reflection in daylight. They and ε are means over polarisations. The film is free-standing and has that mean ε, and the sunlight is AM1.5G. The sphere is far smaller than the wavelength, and a value for a range is a mean over photon energy. The dip is the lowest clear local minimum from 390 to 750 nm, and its place is only rough.", "r²SCAN puts the filled d bands of Ag too high, so any transitions from them begin too low, in a true metal by some tenths of an eV.", "The lowest plasmon is taken as the first energy at which ε₁ rises through zero with an ε₂ under 2, or under 5 if that zero is sharp. The strongest peak of energy loss can lie far higher. Over 8 eV ε₁ often grazes zero, so the plasmon can be many eV wide, and another zero could have counted. Its energy hasn't been tested against measurement."], "structure": {"cell": {"a": 3.331, "c": 8.644}, "sites": [["Ti", "2a", 0, 0, 0], ["Pd", "2a", 0, 0, 0.3541], ["Ag", "2a", 0, 0, 0.6759]], "relaxed_in": "r²SCAN", "starting_structure": "a guess, made by putting other elements into a structure that a learned potential had relaxed, and scaling its cell"}, "values": {"unscreened_plasma_energy_of_free_electrons_eV": 3.67, "least_unscreened_plasma_energy_over_polarisations_eV": 3.26, "polarisation_of_plasmon_and_onset": "across c", "lowest_plasmon_eV": 10.72, "interband_onset_eV": 0.31, "reflectance_percent": {"450 nm": 45, "550 nm": 45, "633 nm": 48, "650 nm": 47}, "permittivity_at_633_nm": {"ε1": 6.9, "ε2": 16}, "dip_in_reflectance": {"wavelength_nm": 500, "reflectance_percent": 43}, "interband_ε2": {"0.5 eV": 9.8, "0.75 eV": 22, "1 eV": 29, "1.25 eV": 30, "1.5 eV": 25, "2 eV": 17, "3 eV": 15, "5 eV": 7.8}, "colour_CIELAB": {"L*": 74, "a*": 3, "b*": 2, "C*": 3}, "sunlight_absorbed_by_an_opaque_piece_percent": 49, "daylight_through_a_10_nm_film_percent": 27, "width_of_hyperbolic_range_eV": 0.0, "absorption_of_a_small_sphere_in_water_um2_per_um3": {"400 to 700 nm": 12, "700 to 1350 nm": 4.9}, "mean_interband_ε2_from_800_to_2500_nm": 25}, "ground_state": {"method": "r²SCAN", "program": "dft", "energy_above_hull_meV_per_atom": 31, "magnetic_order": "none"}, "notes_on_the_results": {"notes": ["The free electrons' plasma energy is 3.67 eV (3.9 across c and 3.3 along c). The plasmon is given for light polarised across c, where the crystal conducts best. That polarisation's ε₁ first rises through zero at 0.59 eV, but with an ε₂ of 22 that is too damped to count as a plasmon. The lowest zero that is sharp, or has little loss, is the plasmon at 10.72 eV.", "Up to 8 eV, the mean ε₂ of the transitions between bands has local peaks of 31 at 1.1 eV and 26 at 3.8 eV. For light polarised across c, the ε₂ of the transitions between bands first reaches 1 at 0.31 eV. A clear window, in which it stays under 1 just above the plasmon, is looked for only where the plasmon lies under 5 eV.", "At 633 nm, by axis, ε is 11 + 17i across c and −1.4 + 16i along c. Depending on the polarisation, it reflects 46% across c and 51% along c, a contrast of 6 points by the unrounded values.", "The absorption of a small sphere of it in water has no strong, clear peak between 0.5 and 5 eV, but rises to 62 μm² per μm³ by 5 eV. The sphere's plasmon needs ε₁ near −3.5 and a small ε₂.", "From 1.58 eV to 2.04 eV, ε₁ is negative for one polarisation and positive for another, and that is the widest of several such stretches. But to count as hyperbolic it has to be larger in size than ε₂ in both, and no such range is 0.05 eV wide. Within that stretch it comes nearest at 1.80 eV, where ε is 7.3 + 15i across c and −4.9 + 21i along c."]}, "run_times": {"this_property": ["r²SCAN single point with independent-particle optics (3 atoms, 1,200 k-points, 300-point k-mesh for the optics, 51 bands, k·p interpolation between the k-points): 21 s on 4 vCPUs (AMD EPYC)."]}}